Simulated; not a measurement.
{"material": "amorphous SiO₂/largely crystalline HfO₂ with an oxide layer of 50% Lu and 50% P", "family": "dipole layers between amorphous silica and largely crystalline hafnia", "design": {"dopant": "P", "codopant": "Lu", "share": 50}, "added_cations_1e14_per_cm2": {"Lu": 3.63, "P": 3.63}, "method": "Learned potentials made this structure. NEP89 quenched the two films, and PET-MAD relaxed them, and then, with every mass set to 25 u, melted the middle of the stack at 5000 K, held it at 3200 K for 4.5 ps, cooled it to 1400 K in 9 ps and then to 100 K, and relaxed it. r²SCAN at 500 eV (PAW, Γ point, dipole correction) then relaxed it for up to 12 steps, towards 0.12 eV/Å. Atoms tagged 0 stayed where the potentials put them, and those tagged 2 moved as one body. The undoped stacks' and crystalline oxides' values were calculated beforehand in the DFT code, with the same PAW files. A threshold shift is the vacuum step of a blank, which is the same stack with a layer of HfO₂, less this stack's. In trials with P alone, no chain of bonds joined the silica to the hafnia in 3 of 16 cells. The shift of such a cell is that of two separate faces with the oxide between them, and not of a bonded gate stack.", "check_against_measurements": "This method missed its check: for six elements, differences between mean shifts were 0.32 V off, where 0.25 was allowed and predicting no change gives 0.44. That supports a large change's direction, and not its size. The other quantities are unchecked. No measured shift was compared for Lu. No measured shift was compared for P.", "limits": "There is no silicon channel, gate metal or fixed charge, and the layer was put at the interface by hand. The potentials have no explicit long-range electrostatics. PET-MAD's energies favour large dipoles more than r²SCAN's do, so it probably exaggerates differences between layers. The slab's free faces can set its gap. The melt's height is fixed by an assumed volume for each oxide, which the added thickness mostly repeats.", "note": "This is one small glass. Its step scatters from glass to glass by 0.6 to 1.2 V, depending on the layer, so only the mean of many is a prediction. A state's shares are as the DFT code divides it among the atoms, and another division would give other shares.", "zero_of_the_shifts": "The blank only adds HfO₂ to HfO₂, which should shift nothing, yet its vacuum step lies 0.26 ± 0.05 V from that of the stack with no layer, for an unknown cause. So the zero of these shifts is unsure by about that much, and those from the blank were mostly more negative than the measured ones.", "threshold_shift_of_all_cells_V": {"mean": -0.295, "standard_error": 0.094, "cells": 126, "mean_from_the_stack_with_no_layer": -0.034}, "r2SCAN": {"vacuum_step_hafnia_less_silica_eV": -0.957, "slab_gap_eV": 4.375, "highest_filled_state_shares": {"O": 0.95, "Si": 0.0, "Hf": 0.05, "P": 0.0, "Lu": 0.0}, "lowest_empty_state_shares": {"O": 0.39, "Si": 0.0, "Hf": 0.61, "P": 0.0, "Lu": 0.0}, "threshold_shift_V": -0.66, "largest_force_left_eV_per_angstrom": 0.626, "dopants": {"Lu": {"effective_coordination_number": 4.55, "oxygen_bond_angstrom": 2.151, "share_of_its_oxygens_on_Si": 0.61, "share_of_its_oxygens_on_Hf": 0.28}, "P": {"effective_coordination_number": 3.96, "oxygen_bond_angstrom": 1.537, "share_of_its_oxygens_on_Si": 0.25, "share_of_its_oxygens_on_Hf": 0.56}}, "Si_O_Si_bridges": 41, "oxygens_on_one_Si": 15, "O_O_bonds": 0}, "structure_from_the_learned_potentials": {"cell_angstrom": [10.5, 10.5, 30.0], "elements": "O O O O Si O Si O O O O O Si O O Si Si Si O Si Si O O O Si O Si O O Si O O O Si O O O O O Si Si O O Si O O O O O Si Si O O O O O O Si Si O Si O O O Si Si O O Si O O Si O O Hf Hf O O O O O O O O O Hf Hf O Hf O Hf Hf Hf Hf O O Hf O Hf O O O O O O O O Hf Hf O Hf Hf Hf O O O Hf O O O O O O Hf O Hf O O O O O O Hf Hf O O O Hf O O O O Hf Hf O O P O Lu P O O Lu O O Lu O O O O O O Lu O P P O O", "tags": "101100001101111010111001000011101101111100010001011101000000111001010010112112121122211212111222212212111212222211222221211211111212212111122212111111111111111111111111", "positions_angstrom": [[3.169, 8.913, 9.754], [8.443, 6.073, 7.95], [5.289, 6.322, 13.222], [2.067, 9.456, 12.322], [9.724, 2.888, 8.431], [2.887, 0.908, 8.136], [4.263, 3.494, 7.103], [10.034, 6.24, 5.94], [0.677, 9.281, 10.266], [2.413, 0.818, 10.611], [4.219, 4.968, 6.436], [7.716, 4.978, 10.375], [3.269, 1.886, 9.475], [4.954, 7.63, 10.975], [6.894, 1.465, 15.276], [7.697, 0.242, 5.961], [1.955, 2.791, 11.763], [8.454, 5.959, 6.316], [5.536, 0.958, 12.747], [8.312, 1.863, 15.858], [5.194, 7.778, 12.603], [3.634, 6.554, 8.298], [2.22, 6.694, 6.134], [2.147, 3.071, 10.177], [1.938, 1.7, 7.049], [7.77, 4.581, 5.726], [6.352, 8.117, 6.22], [4.83, 7.526, 6.076], [8.84, 0.594, 11.949], [4.949, 2.175, 11.86], [8.911, 8.793, 9.106], [3.028, 2.708, 6.347], [9.954, 6.443, 10.318], [8.926, 5.61, 9.444], [8.655, 2.882, 7.244], [9.419, 1.964, 9.748], [6.441, 8.758, 12.977], [1.283, 4.26, 12.132], [3.464, 2.687, 12.502], [9.56, 1.849, 11.362], [7.491, 9.409, 8.604], [9.236, 10.458, 5.517], [0.541, 7.594, 8.035], [2.153, 9.745, 10.724], [6.641, 9.567, 5.488], [3.904, 3.24, 8.696], [10.012, 4.357, 9.066], [6.612, 9.882, 9.819], [6.643, 8.289, 7.803], [3.701, 7.369, 9.861], [6.208, 5.404, 14.221], [1.619, 7.643, 14.187], [7.672, 0.173, 7.595], [6.133, 3.298, 11.705], [0.144, 10.117, 7.802], [0.609, 8.67, 5.633], [5.844, 3.1, 6.932], [0.024, 8.908, 8.883], [0.727, 7.261, 6.434], [7.322, 1.73, 5.409], [7.488, 4.178, 11.792], [0.545, 1.95, 12.112], [2.696, 6.507, 10.722], [1.306, 0.767, 5.877], [0.179, 10.134, 6.172], [2.502, 8.932, 13.753], [0.671, 2.4, 7.85], [7.466, 4.99, 13.18], [3.73, 6.478, 6.701], [7.495, 7.1, 5.674], [4.658, 1.655, 10.37], [7.357, 3.101, 6.315], [5.259, 4.122, 14.553], [2.483, 9.134, 19.612], [7.426, 7.135, 24.163], [3.411, 2.388, 18.59], [4.085, 8.615, 13.598], [8.574, 1.885, 24.591], [4.586, 0.397, 18.868], [8.9, 3.637, 22.778], [10.498, 0.132, 18.991], [3.558, 7.005, 17.986], [3.323, 5.382, 24.589], [0.926, 3.632, 22.585], [0.887, 8.885, 24.544], [1.31, 10.452, 20.381], [8.844, 0.214, 20.074], [8.575, 8.883, 24.591], [6.207, 3.547, 20.368], [6.174, 3.637, 22.579], [5.847, 0.263, 20.441], [3.423, 3.498, 14.989], [6.532, 7.395, 20.43], [7.426, 3.635, 24.165], [3.329, 8.889, 24.588], [6.133, 8.887, 24.532], [4.765, 8.887, 23.058], [10.176, 9.024, 20.955], [10.017, 8.886, 23.069], [3.328, 1.886, 24.587], [7.366, 1.605, 20.299], [3.645, 3.635, 22.77], [7.857, 10.412, 18.255], [8.832, 5.144, 17.279], [2.344, 4.13, 19.374], [3.65, 7.136, 22.778], [3.08, 3.77, 16.918], [4.765, 1.887, 23.058], [7.429, 0.134, 24.164], [0.884, 1.887, 24.546], [10.017, 1.886, 23.07], [2.179, 3.634, 24.168], [4.146, 8.812, 18.607], [10.116, 1.77, 20.986], [8.898, 7.138, 22.773], [6.128, 5.386, 24.535], [2.179, 7.135, 24.169], [6.176, 7.134, 22.577], [0.928, 7.138, 22.584], [5.65, 5.479, 20.778], [3.648, 0.138, 22.771], [8.238, 2.682, 17.294], [0.202, 5.613, 14.203], [2.183, 0.135, 24.17], [5.998, 7.781, 18.539], [10.151, 7.055, 20.261], [10.168, 3.504, 18.662], [0.872, 6.604, 18.903], [7.444, 9.338, 20.63], [0.881, 5.39, 24.536], [4.907, 1.973, 21.025], [8.571, 5.388, 24.588], [4.762, 5.385, 23.06], [10.461, 3.678, 13.726], [6.133, 1.888, 24.532], [2.136, 1.782, 20.094], [8.318, 6.923, 19.58], [0.729, 3.423, 20.407], [5.093, 3.301, 18.787], [8.901, 0.135, 22.779], [0.927, 0.134, 22.589], [6.176, 0.135, 22.578], [2.27, 5.628, 17.937], [10.013, 5.389, 23.064], [2.432, 0.99, 17.146], [7.832, 4.104, 19.303], [3.13, 0.291, 16.015], [1.556, 2.943, 14.469], [1.22, 5.253, 10.276], [1.483, 6.213, 14.801], [3.979, 1.327, 15.214], [6.751, 6.187, 15.486], [5.747, 10.349, 14.774], [9.204, 2.755, 14.879], [2.75, 5.423, 14.496], [6.995, 10.29, 11.7], [10.25, 5.195, 20.988], [2.223, 10.07, 14.935], [7.056, 9.311, 16.133], [9.078, 0.398, 16.157], [4.937, 8.826, 20.742], [8.908, 3.279, 11.984], [7.612, 6.938, 17.222], [4.124, 9.691, 16.475], [8.305, 9.773, 16.934], [8.776, 3.897, 18.12], [9.114, 8.502, 17.126], [1.275, 6.307, 16.29]]}, "structure_after_r2SCAN": {"cell_angstrom": [10.5, 10.5, 30.0], "elements": "O O O O Si O Si O O O O O Si O O Si Si Si O Si Si O O O Si O Si O O Si O O O Si O O O O O Si Si O O Si O O O O O Si Si O O O O O O Si Si O Si O O O Si Si O O Si O O Si O O Hf Hf O O O O O O O O O Hf Hf O Hf O Hf Hf Hf Hf O O Hf O Hf O O O O O O O O Hf Hf O Hf Hf Hf O O O Hf O O O O O O Hf O Hf O O O O O O Hf Hf O O O Hf O O O O Hf Hf O O P O Lu P O O Lu O O Lu O O O O O O Lu O P P O O", "tags": "101100001101111010111001000011101101111100010001011101000000111001010010112112121122211212111222212212111212222211222221211211111212212111122212111111111111111111111111", "positions_angstrom": [[3.043, 8.669, 10.003], [8.443, 6.073, 7.95], [5.015, 5.79, 13.229], [1.7, 8.841, 12.476], [9.724, 2.888, 8.431], [2.887, 0.908, 8.136], [4.263, 3.494, 7.103], [10.034, 6.24, 5.94], [0.568, 9.296, 10.297], [2.436, 0.494, 11.124], [4.219, 4.968, 6.436], [7.631, 4.69, 10.247], [3.374, 1.879, 9.374], [4.842, 7.192, 10.973], [6.756, 0.823, 15.345], [7.697, 0.242, 5.961], [2.004, 2.061, 11.72], [8.454, 5.959, 6.316], [5.578, 0.401, 12.592], [8.254, 1.169, 15.732], [5.036, 7.253, 12.615], [3.634, 6.554, 8.298], [2.22, 6.694, 6.134], [2.132, 2.657, 10.178], [1.938, 1.7, 7.049], [7.77, 4.581, 5.726], [6.352, 8.117, 6.22], [4.83, 7.526, 6.076], [8.636, 0.378, 11.781], [5.011, 1.7, 11.805], [8.9, 8.781, 9.11], [3.028, 2.708, 6.347], [9.761, 6.283, 10.51], [8.838, 5.525, 9.46], [8.655, 2.882, 7.244], [9.406, 1.862, 9.654], [6.323, 8.155, 13.031], [1.408, 3.571, 12.267], [3.563, 2.2, 12.527], [9.438, 1.6, 11.252], [7.491, 9.409, 8.604], [9.236, 10.458, 5.517], [0.541, 7.594, 8.035], [2.02, 9.456, 10.994], [6.641, 9.567, 5.488], [3.904, 3.24, 8.696], [10.012, 4.357, 9.066], [6.552, 9.827, 9.798], [6.643, 8.289, 7.803], [3.56, 7.111, 9.884], [6.058, 4.865, 14.12], [1.614, 6.856, 14.117], [7.672, 0.173, 7.595], [6.199, 2.816, 11.602], [0.144, 10.117, 7.802], [0.609, 8.67, 5.633], [5.844, 3.1, 6.932], [0.024, 8.908, 8.883], [0.727, 7.261, 6.434], [7.322, 1.73, 5.409], [7.443, 3.85, 11.67], [0.384, 1.484, 12.047], [2.505, 6.149, 10.588], [1.306, 0.767, 5.877], [0.179, 10.134, 6.172], [2.334, 8.275, 13.829], [0.671, 2.4, 7.85], [7.304, 4.695, 13.018], [3.73, 6.478, 6.701], [7.495, 7.1, 5.674], [4.616, 1.378, 10.258], [7.357, 3.101, 6.315], [5.257, 3.485, 14.409], [2.592, 8.418, 19.47], [7.516, 6.417, 23.972], [3.607, 1.655, 18.548], [3.93, 8.141, 13.53], [8.663, 1.167, 24.4], [4.717, -0.326, 18.696], [8.99, 2.919, 22.587], [10.604, -0.596, 18.791], [3.677, 6.261, 17.86], [3.413, 4.664, 24.397], [1.016, 2.914, 22.394], [0.976, 8.167, 24.352], [1.4, 9.739, 20.198], [8.948, -0.509, 19.862], [8.665, 8.165, 24.4], [6.376, 2.831, 20.177], [6.264, 2.919, 22.387], [5.956, -0.455, 20.27], [3.467, 2.749, 14.892], [6.68, 6.674, 20.254], [7.516, 2.917, 23.973], [3.419, 8.171, 24.396], [6.223, 8.169, 24.341], [4.855, 8.169, 22.866], [10.28, 8.325, 20.77], [10.107, 8.168, 22.878], [3.418, 1.168, 24.396], [7.468, 0.883, 20.113], [3.735, 2.917, 22.579], [7.939, 9.69, 18.062], [8.877, 4.416, 17.056], [2.54, 3.416, 19.337], [3.739, 6.418, 22.587], [3.199, 3.007, 16.84], [4.855, 1.169, 22.866], [7.518, -0.584, 23.973], [0.974, 1.169, 24.354], [10.106, 1.168, 22.879], [2.268, 2.916, 23.977], [4.248, 8.065, 18.477], [10.208, 1.06, 20.78], [8.988, 6.42, 22.582], [6.218, 4.668, 24.344], [2.268, 6.417, 23.977], [6.265, 6.416, 22.385], [1.017, 6.42, 22.393], [5.816, 4.763, 20.571], [3.738, -0.58, 22.58], [8.418, 1.931, 17.189], [0.168, 4.863, 14.222], [2.273, -0.583, 23.978], [6.106, 7.057, 18.39], [10.295, 6.332, 20.12], [10.378, 2.898, 18.425], [1.059, 5.868, 18.83], [7.556, 8.625, 20.452], [0.971, 4.672, 24.345], [4.983, 1.274, 20.801], [8.661, 4.67, 24.396], [4.852, 4.667, 22.868], [10.541, 2.898, 13.764], [6.222, 1.17, 24.34], [2.232, 1.058, 19.978], [8.461, 6.222, 19.399], [0.854, 2.712, 20.234], [5.294, 2.608, 18.589], [8.991, -0.583, 22.587], [1.017, -0.584, 22.397], [6.266, -0.583, 22.387], [2.424, 4.85, 17.849], [10.102, 4.671, 22.872], [2.5, 0.286, 17.172], [8.046, 3.379, 19.174], [3.095, -0.437, 16.01], [1.558, 2.105, 14.558], [0.973, 4.898, 10.699], [1.466, 5.452, 14.798], [3.886, 0.548, 15.096], [6.607, 5.589, 15.418], [5.696, 9.668, 14.729], [9.04, 2.035, 14.648], [2.717, 4.645, 14.499], [7.051, 9.644, 11.695], [10.333, 4.468, 20.819], [2.064, 9.308, 15.084], [7.059, 8.586, 15.992], [9.041, -0.306, 15.889], [5.05, 8.099, 20.563], [8.908, 3.057, 11.879], [7.684, 6.249, 17.063], [4.129, 8.963, 16.383], [8.344, 9.06, 16.722], [8.935, 3.2, 17.945], [9.198, 7.815, 16.861], [1.306, 5.606, 16.283]]}, "run_times": ["melt and quench of 2 cells with the learned potential PET-MAD, 64 runs (168 atoms): 2,691 to 5,800 s each on 4 vCPUs (AMD EPYC, Intel Xeon).", "r²SCAN relaxation, 128 runs (168 atoms): 142 to 1,393 s each on 16 vCPUs (AMD EPYC, Intel Xeon).", "HSE06 single point, 4 runs (168 atoms): 432 to 876 s each on 16 vCPUs (AMD EPYC, Intel Xeon)."]}